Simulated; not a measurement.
{"formula": "LaCeI4", "space_group": "P2/m", "property": "magnetic ground state among collinear orders", "method": {"name": "r²SCAN+rVV10", "program": "dft", "known_error": "On compounds of Ce, Yb and the actinides in our tests, it told rightly whether a magnet has a net moment or is an antiferromagnet in 29 of 41, and gave moments to 30 of 43 that have no magnetic order. Its competing phases and elements may have used any of our builds. Put on one zero, their energies agreed within 0.13 meV per atom in nine of ten, but about one magnetic run in fifty ended in another state."}, "notes": ["The moments are spins alone, and a site's is that within a sphere whose radius is about 0.4 of its atom's shortest bond.", "The values with spin–orbit coupling rest on a further run, with no atom moved and the spins started along c. All the others leave it out. A small change in Ce's spin doesn't show that the coupling matters little.", "r²SCAN leaves the 4f electron of trivalent Ce at the Fermi level, which can make an insulator a metal. A partly filled 4f shell has several states in r²SCAN, and a calculation can end in one that is up to 0.1 eV per atom above the lowest.", "Without a U, r²SCAN+rVV10 can turn an insulating oxide or halide with moments into a metal.", "r²SCAN+rVV10 can give a metal moments that are too large, or that the real one lacks, and can choose the wrong order.", "The moment on Ce is the spin alone, without the orbital moment, which opposes the spin and is usually larger."], "caution": "Some of these results are doubtful; see the notes after them.", "values": {"magnetic_order": "antiferromagnetic", "kind_of_order_is_decided_in_this_method": true, "net_moment_μB_per_formula_unit": 0.0, "site_moments_μB": {"Ce": [1.3, -1.3]}, "with_spin_orbit": {"sizes_of_spin_moments_μB": {"Ce": 1.3}}, "without_it_on_the_same_k_points": {"sizes_of_spin_moments_μB": {"Ce": 1.31}}, "list_of_orders": [{"order": "the ground state's order (spins opposed in all of the Ce–Ce pairs at 4.24 Å, all at 7.47 Å and all at 7.58 Å)", "energy_meV_per_magnetic_atom": -8.3}, {"order": "parallel spins", "energy_meV_per_magnetic_atom": 0}, {"order": "spins opposed in none of the Ce–Ce pairs at 4.24 Å, half at 7.47 Å and all at 7.58 Å", "energy_meV_per_magnetic_atom": 2.4}, {"order": "spins opposed in none of the Ce–Ce pairs at 4.24 Å, all at 7.47 Å and none at 7.58 Å", "energy_meV_per_magnetic_atom": 2.4}]}, "structure": {"cell": {"a": 7.362, "b": 4.334, "c": 7.486, "beta": 89.52}, "sites": [["La", "1a", 0, 0, 0], ["Ce", "1e", 0.5, 0.5, 0], ["I", "2m", 0.3355, 0, 0.2752], ["I", "2n", 0.168, 0.5, 0.7228]], "relaxed_in": "r²SCAN+rVV10", "starting_structure": "a calculated one from the Alexandria database"}, "ground_state": {"method": "r²SCAN+rVV10", "program": "dft", "energy_above_hull_meV_per_atom": 66}, "notes_on_the_results": {"notes": ["By their coarse meshes of k-points, the list's energies can be several meV off.", "Spins are opposed in all of the Ce–Ce pairs at 4.33 Å. The spins form alternating (111) layers, 3.3 Å apart.", "This is the lowest state found from 14 collinear starts. The list's distances and energies, per Ce, are from rougher runs with fewer k-points, on the structure relaxed from parallel spins. With the two compared states relaxed and with the full k-points, this state lies 34 meV per Ce below parallel spins. The list leaves out further states, from +2.6 up.", "This order ends lower than in the list, after a relaxation that strains the crystal by up to 3.4%."]}}